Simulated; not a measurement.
{"formula": "W2CoRh", "space_group": "P4/mmm", "property": "relaxed structure and formation energy", "method": {"name": "r²SCAN", "program": "our DFT code", "known_error": "On magnetic metals in our tests, it missed measured formation enthalpies by 0.08 eV per atom and volumes by 2% on average. Its competing phases and elements may have used any of our builds. Put on one zero, their energies agreed within 0.13 meV per atom in nine of ten, but about one magnetic run in fifty ended in another state."}, "notes": ["A learned potential took the relaxation's first steps, and DFT finished it. No distortion of lower symmetry was looked for, except any that an order of spins or orbitals brings, so the crystal may be unstable against one.", "The values with spin–orbit coupling rest on a further run, with no atom moved and the spins started along c. All the others leave it out. In our tests on six compounds, our DFT code and VASP differed by 0.01 eV per atom on average in the coupling's effect on the formation energy.", "The hull is built from a list of measured and predicted phases of these elements, in the same method. Most of those were relaxed by a learned potential and then loosely by DFT, which in a few left the potential's cell as it was.", "In our tests the cohesive energies of 22 transition metals missed by 0.4 eV per atom on average, and a compound carries its elements' errors in proportion.", "The states at the Fermi level are averaged over about 0.1 eV.", "The formation energy is relative to bcc W, ferromagnetic fcc Co (lower in r²SCAN than its usual form) and fcc Rh.", "Our list of phases has no other structure of this formula, so none was compared.", "r²SCAN puts the magnetic metals Cr, Fe and Co too low in energy beside many of their compounds, so one that has been made can seem unstable, most of all where that element is among its competing phases. In our tests, the formation energies of CoSb, Co₂P, Zr₂Co, HfCo₂, FeGe, FeSi and Cr₃Si lay about 0.1 to 0.2 eV per atom above measured ones, but those of Pt's alloys with Cr or Fe (CrPt₃, FePt, FePt₃ and Fe₃Pt) lay about as far below.", "r²SCAN can give a metal moments that are too large, or that the real one lacks, and can choose the wrong order."], "values": {"formation_energy_eV_per_atom": -0.004, "energy_above_hull_meV_per_atom": 95, "cohesive_energy_eV_per_atom": 6.53, "band_gap_eV": 0.0, "states_at_fermi_level_per_eV_per_atom": 0.45, "unenhanced_sommerfeld_coefficient_mJ_per_K2_per_mol_of_atoms": 1.07, "density_g_per_cm3": 15.76, "volume_Å3_per_atom": 13.95, "magnetic_order": "antiferromagnetic", "kind_of_order_is_decided_in_this_method": true, "net_moment_μB_per_formula_unit": 0.0, "formation_energy_with_spin_orbit_eV_per_atom": 0.01, "band_gap_with_spin_orbit_eV": 0.0, "states_at_fermi_level_with_spin_orbit_per_eV_per_atom": 0.46, "dimensions_of_bonding": 3, "is_polar": false, "nearest_neighbours_Å": {"W–Co": 2.64, "Rh–Rh": 2.72}, "neighbours": {"W": "4 Co at 2.64 Å, 4 W at 2.72 Å and 4 Rh at 2.75 Å [cuboctahedron]", "Co": "8 W at 2.64 Å and 4 Co at 2.72 Å [cuboctahedron]", "Rh": "4 Rh at 2.72 Å and 8 W at 2.75 Å [cuboctahedron]"}, "shortest_distances_of_other_pairs_Å": {"Co–Rh": 3.78}, "lowest_mixture_of_other_formulas": [{"formula": "WRh2", "space_group": "Pnma", "share_of_atoms": 0.375, "formation_energy_eV_per_atom": -0.264, "structure_is_from": "Alexandria"}, {"formula": "W", "share_of_atoms": 0.375}, {"formula": "Co", "share_of_atoms": 0.25}], "energy_above_that_mixture_meV_per_atom": 95}, "structure": {"cell": {"a": 2.718, "c": 7.55}, "sites": [["W", "2g", 0, 0, 0.2388], ["Co", "1c", 0.5, 0.5, 0], ["Rh", "1d", 0.5, 0.5, 0.5]], "relaxed_in": "r²SCAN", "before_relaxation": {"source": "a calculated one from the Alexandria database", "space_group": "P4/mmm", "cell": {"a": 2.72, "c": 7.626}, "sites": [["W", "2g", 0, 0, 0.237], ["Co", "1c", 0.5, 0.5, 0], ["Rh", "1d", 0.5, 0.5, 0.5]]}}, "run_times": {"relaxation_and_ground_state": ["The learned potential PET-OMat, first guess at the structure, which DFT may not use (4 atoms): 13 s on 4 vCPUs (AMD EPYC).", "Our DFT code, r²SCAN single point, 15 runs: from 5 s (4 atoms, 588 k-points, light settings) to 19 s (8 atoms, 400 k-points, spin-polarised, light settings) on 4 vCPUs (AMD EPYC), summing to 2.4 min.", "Our DFT code, r²SCAN single point, 5 runs (spin-polarised): from 13 s (16 atoms, 150 k-points, light settings) to 38 s (16 atoms, 1,152 k-points) on 16 vCPUs, summing to 99 s.", "Our DFT code, r²SCAN relaxation, 2 runs (4 atoms, 726 k-points, spin-polarised, 6 steps): 10 to 16 s each on 4 vCPUs (AMD EPYC).", "Our DFT code, r²SCAN relaxation, 5 runs (spin-polarised): from 12 s (8 atoms, 400 k-points, 6 steps) to 28 s (16 atoms, 200 k-points, 5 steps) on 16 vCPUs, summing to 93 s.", "Our DFT code, r²SCAN single point with band energies (8 atoms, 2,304 k-points, bands at 172 k-points, spin-polarised): 25 s on 16 vCPUs (AMD EPYC).", "Our DFT code, r²SCAN single point with density of states (8 atoms, 243 k-points, 1,944-point k-mesh for the density of states, spin-polarised): 17 s on 16 vCPUs (AMD EPYC).", "Our DFT code, r²SCAN+SOC single point with density of states (8 atoms, 243 k-points, 1,944-point k-mesh for the density of states): 29 s on 16 vCPUs (AMD EPYC).", "Together these used 82 vCPU-minutes."]}}